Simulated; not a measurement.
{"fragment": "cyclo[C(CH2CH3)CH2CH2CH2CH2]", "formula": "C7H13", "face": "CsCl-type RuSi(110)", "about": "Part of a network of reactions for the thermal atomic layer deposition of RuSi on itself. The slab was cut from the crystal at rev-vdW-DF2's lattice (a = 2.931 Å), and is 6.3 Å thick, with its lowest 50% of atoms held and Ru and Si outermost. In rev-vdW-DF2 it had the lowest surface energy of 8 endings of 5 low-index faces that aren't polar, each in its smallest cell, at chemical potentials midway between those of the film's equilibria with its two neighbouring solids. In rev-vdW-DF2's tests of this slab with Cl, CO and an adatom, a finer k-mesh than the energies' moved an energy of adsorption by up to 0.03 eV (1.5%), a wider cell (where the site was the same) by 0.02 eV (1.1%), and more held layers by 0.04 eV (2.2%), where the percentages are of those energies' mean size. The film is taken to be this form of the crystal, though it may grow in another, or be amorphous.", "method": "Plane-wave PAW DFT. rev-vdW-DF2 made the structures and vibrations, from starts that learned potentials proposed, and r²SCAN+rVV10, optB88-vdW and RPBE are single points on those structures. optB88-vdW is close kin to rev-vdW-DF2, so their agreement shows little, and RPBE has no dispersion, so it binds large fragments too weakly. A star marks what is adsorbed. Each fragment is alone in its cell on a clean face, where a film that grows is crowded and rough. Energies are electronic, with no zero-point energy unless they say so. The slab is Ru32Si32, with its lowest 32 atoms held, in a cell of 0.97 nm² by 25 Å, with a dipole correction. Its k-mesh is 2×2 shifted for structures and 3×3 for energies, which are extrapolated from a Gaussian smearing of 0.2 eV. Each energy had a search for lower electronic states. rev-vdW-DF2's also tested for a magnet, and the other methods have spin only where it found one. Free molecules and solids were relaxed in rev-vdW-DF2 too, in cells and meshes of their own, and each method has one cutoff for them and the slab. Atoms count as bonded within 1.22 times the sum of their covalent radii plus 0.1 Å, and hollows of different stacking aren't told apart. Wavenumbers are with the slab held still, so by the reduced mass the stretch of a bond to one of its atoms is too low, by up to about half where that atom is much the lighter.", "search": "The learned potential PET-MAD relaxed 112 starts, which were made by docking it at random sites. It then tried 96 changes to the lowest. Another learned potential relaxed 144 more starts. DFT relaxed 5 of the proposed structures.", "known_errors": ["Against 9 binding energies of H, O and small molecules on Ru, Rh and Ir, derived from measurements, the mean absolute error was 0.33 eV (29% of the mean size) in rev-vdW-DF2, 0.49 (43%) in r²SCAN+rVV10, 0.33 (29%) in optB88-vdW and 0.29 (25%) in RPBE. In rev-vdW-DF2, all of them were too strong. RPBE's error is mostly that of NH₃ and two alkanes, which it binds too weakly or not at all. In rev-vdW-DF2, 7 differences between them of over 0.2 eV (0.61 on average) were 25% off, and 100% had the right sign. So rev-vdW-DF2 missed our pass mark (0.2 eV and 25%, with differences under 50% off and 85% right in sign). Trends between faces are barely tested. No measured case had a halogen, a precursor or a large ligand, or was on Mo or a compound.", "A random 75 early fragments were searched again, about three times as hard and from another seed. In rev-vdW-DF2 that found a state over 0.1 eV lower (3% of a mean formation energy) in 6 of them, by at most 0.8 eV. The larger ones among them had had about 50 to 65 starts on PET-MAD, where later ones have 112."], "formation_energy_eV": {"reaction": "7 CH4(g) → cyclo[C(CH2CH3)CH2CH2CH2CH2]* + 7.5 H2(g)", "rev-vdW-DF2": 4.83, "r²SCAN+rVV10": 5.46, "optB88-vdW": 4.69, "RPBE": 7.24, "range": "2.55 eV, 46% of their mean size (0.77 eV without RPBE)", "signs": "agree"}, "in_rev-vdW-DF2": {"bonded": "C to 1 Si", "bonds_to_the_slab_Å": {"C8–Si(s)": [1.99]}, "own_bonds_Å": {"C1–C5": 1.52, "C5–C8": 1.54, "C8–C9": 1.56, "C9–C12": 1.54, "C12–C15": 1.53, "C8–C18": 1.54, "C15–C18": 1.52}, "bader_charge_e": -0.56, "bader_charges_e": {"C1": 0.01, "C5": 0.04, "C8": -0.54, "C9": 0.01, "C12": 0.04, "C15": 0.03, "C18": 0.03}, "work_function_eV": {"clean": 5.14, "with_it": 4.32}, "largest_move_of_a_slab_atom_Å": 0.67, "poses_and_their_eV_above_it_on_the_structures_mesh": [["C to 1 Si", 0.0], ["C to 1 Si", 0.05], ["H to 1 Ru; C to 1 Ru", 0.13], ["C to 1 Ru", 0.13]], "structure_Å": "C1 0.00 0.00 3.28; H2 0.40 0.30 2.29; H3 0.53 -0.92 3.57; H4 0.28 0.80 3.99; C5 -1.51 -0.21 3.23; H6 -1.74 -1.14 2.66; H7 -1.88 -0.40 4.25; C8 -2.30 0.96 2.63; C9 -3.83 0.88 2.95; H10 -4.44 0.65 2.04; H11 -4.05 0.04 3.63; C12 -4.25 2.25 3.52; H13 -4.32 2.20 4.62; H14 -5.24 2.57 3.16; C15 -3.12 3.19 3.13; H16 -3.08 4.13 3.70; H17 -3.26 3.51 2.05; C18 -1.88 2.32 3.23; H19 -0.99 2.76 2.76; H20 -1.63 2.18 4.31; Si(s) -2.12 0.96 0.65"}, "run_times": ["a search for a fragment's poses with the learned potential PET-MAD (84 atoms): 422 s on 16 vCPUs (AMD EPYC).", "relaxations with a learned potential, and not DFT (84 atoms): 20 s on one shared H100.", "rev-vdW-DF2 relaxation of a slab, 6 runs (64 to 84 atoms): 22 to 193 s each on 16 vCPUs (AMD EPYC, Intel Xeon).", "rev-vdW-DF2 single point on a slab, with a search for lower electronic states, 3 runs (64 to 84 atoms): 13 to 213 s each on 16 vCPUs (AMD EPYC).", "r²SCAN+rVV10 single point on a slab, with a search for lower electronic states, 2 runs (64 to 84 atoms): 79 to 153 s each on 16 vCPUs (AMD EPYC).", "optB88-vdW single point on a slab, with a search for lower electronic states, 2 runs (64 to 84 atoms): 22 to 36 s each on 16 vCPUs (AMD EPYC).", "RPBE single point on a slab, with a search for lower electronic states, 2 runs (64 to 84 atoms): 19 to 36 s each on 16 vCPUs (AMD EPYC).", "rev-vdW-DF2 force constants of an adsorbate by finite differences in the DFT code, 4 runs (84 atoms): 261 to 619 s each on 16 vCPUs (AMD EPYC, Intel Xeon)."]}